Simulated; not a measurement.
{"formula": "Mg3HgO4", "space_group": "Cmmm", "property": "point defect", "of": {"defect": "interstitial O"}, "method": {"name": "HSE06 supercell at one k-point, with the atoms held where r²SCAN left them after a search in PBEsol, and corrected for its size", "program": "VASP 6.6.1, with our DFT code for the band gap and the permittivities, and pydefect 0.10.1 for the correction", "known_error": "This sort of defect wasn't checked systematically, but donors' levels deeper than 0.1 eV were 0.3 eV from measured ones on average, and anion vacancies' 0.5 eV."}, "notes": ["Charges from 0 to −2 were calculated, in a supercell of 96 atoms whose images lie 10.8 Å apart. There, at one mean-value k-point, away from Γ, VASP relaxed nine defect structures with PBEsol, and then, with r²SCAN, the best at each charge that the defect held. A relaxation stops, often at its first step in the second functional, once it is predicted to gain under 4 meV more in the first or 8 meV in the second, and that gain is counted. One that runs out of steps may have up to 50 meV left. The size correction (after Kumagai and Oba) uses a static permittivity of 18 to 22 by axis.", "Only its likeliest places were calculated, so a lower one may have been missed. Only the nearest neighbours are listed, so longer bonds may be left out.", "The remaining notes are on the crystal's structure and ground state.", "The gap in r²SCAN is typically 20 to 30% too narrow, by our tests."], "caution": "Some of these results are doubtful; see the notes after them.", "values": {"host_band_gap_eV": 2.15, "stable_charges": [0, -2], "further_charges_may_be_stable": true, "transition_levels": [{"charges": "0/-2", "above_valence_band_eV": 2.11, "below_conduction_band_eV": 0.03}]}, "structure": {"cell": {"a": 6.297, "b": 8.805, "c": 3.1}, "sites": [["Mg", "2a", 0, 0, 0], ["Mg", "4f", 0.25, 0.25, 0.5], ["Hg", "2b", 0.5, 0, 0], ["O", "4h", 0.2184, 0, 0.5], ["O", "4i", 0, 0.2371, 0]], "relaxed_in": "r²SCAN", "starting_structure": "a guess, made by putting other elements into a known structure and scaling its cell"}, "ground_state": {"method": "r²SCAN", "program": "our DFT code", "energy_above_hull_meV_per_atom": 171, "magnetic_order": "none"}, "notes_on_the_results": {"notes": ["VASP then ran HSE06 on four of the defect's structures and on the perfect cell, with the atoms held. Those are the states that were stable in r²SCAN or might become so, and the hybrid hasn't tested any other charge. The valence-band top is the perfect cell's highest level, moved by r²SCAN's step from its k-point to the true top, and the gap of 2.1 eV is HSE06's by our DFT code. These values leave out spin–orbit coupling, which narrows the ground state's gap by 0.05 eV.", "As the Fermi level rises through the gap, the defect's charge goes from 0 to −2. (0/−2) lies 2.11 eV above the valence-band top and 0.03 eV below the conduction-band bottom. It takes more than one electron at once (negative U), and there the charge −1 lies 0.12 eV higher. No positive state was found to be stable in the gap.", "Counting from the valence-band top, the study from r²SCAN's energies, in the same gap, has (0/−1) at 2.00 eV; (−1/−2) at 2.09 eV.", "At a charge of −2, it has 3 Mg at 1.88 to 2.00 Å and 1 Hg at 2.13 Å, and 2 O atoms have moved 0.8 Å away from it. At a charge of 0, it has 1 O at 1.48 Å.", "At a charge of 0, HSE06 leaves a force of 1.0 eV/Å, net of any in the perfect cell, on an atom, so that state might gain up to some tenths of an eV by relaxing.", "No run was made at a positive charge, since the search stops where PBEsol shows no level of the defect's own for more holes, so such a state isn't ruled out. That near the conduction-band bottom, and at so high a charge, (0/−2) may not lie in the gap at all, given the error of the correction for the cell's size."]}, "run_times": {"this_property": ["Our DFT code, r²SCAN single point (8 atoms, 120 k-points): 4 s on 4 vCPUs (AMD EPYC).", "Our DFT code, HSE06 single point with band energies (8 atoms, 225 k-points, bands at 4 k-points): 50 s on 16 vCPUs (AMD EPYC).", "Our DFT code, r²SCAN single point with band energies (8 atoms, 250 k-points, bands at 4 k-points): 4 s on 4 vCPUs (AMD EPYC).", "Our DFT code, r²SCAN DFPT Γ-point phonons, permittivity and Born charges with their ground state (8 atoms, 180 k-points, further k-points of its own for the field's response): 21 s on 16 vCPUs (AMD EPYC).", "pydefect, finite-size charge corrections, 16 runs: 2 to 3 s each on 4 vCPUs (AMD EPYC), summing to 39 s.", "Its runs, timed or not, include those on the perfect crystal, and the semilocal search for the defect's structures."]}}